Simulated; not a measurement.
{"material": "amorphous HfAl₂O₅", "defect": "interstitial Li", "method": "These results are calculated by density functional theory, in the hybrid HSE06 unless a key names another functional. The film is modelled by 6 periodic cells, with no surface, which were chosen from 8 for a low energy and a wide gap. First the learned potential PET-MAD-S 1.6 quenched them from the melt at about 70 K/ps, with springs to keep hot anions from pairing. r²SCAN then aged each by keeping whichever of over 100 local disturbances lowered it, and r²SCAN+rVV10 relaxed it to zero stress. Plain r²SCAN then relaxed its atoms once more. Each site is a random hollow of a cell. The film only relaxes about the defect, and isn't melted or annealed with it, so an impurity that was there during growth may be bonded otherwise. The search can move the defect by a bond or more, and to another place at each charge. Our plane-wave PAW DFT code relaxed each charge at fixed volume and spin, first in r²SCAN (500 eV) from distorted starts and from the neighbouring charges' structures, and then in HSE06 (450 eV) from the best of those, at the k-point (¼, ¼, ¼), with Γ too for the band edges. Spin–orbit coupling and zero-point motion are left out. Charged cells have Kumagai and Oba's correction, and vertical levels that of Gake et al., both in our own code, with the film's dielectric constants from perturbation theory in r²SCAN, at Γ in one to three of its cells.", "known_error": "In our tests, mostly on vacancies, H and main-group guests in oxides and nitrides, a site's thermodynamic level in HSE06 moved by 0.05 eV in VASP at the same structures (root mean square), by 0.2 in a cell four times as large, and by 0.2 with 60% more starts, which moved a mean of six sites by 0.1. Most hardly moved, and a few by 1 eV or more. Those starts moved HSE06's vertical levels by 0.4 eV, and formation energies in both HSE06 and r²SCAN by 0.2, apart from two sites in Si₃N₄. Where we compared them, HSE06's gaps of such cells lay from about 1.5 eV under measured ones (SiO₂ and AlN) to about 1 over (Nb₂O₅), so whether a level near an edge is in a real film's gap isn't settled.", "check_against_measurements": "In HSE06, eleven vertical levels in amorphous oxides were 0.9 eV from measured absorption, photoemission and detrapping energies (root mean square), which misses our bar of 0.6, though an absorption also has the attraction that these leave out. The error in a change was 1.2 eV, against 2.1 for predicting none. HSE06's thermodynamic levels in two silicate glasses failed against redox potentials in melts: under 80% of pairs were in order, and changes were worse than predicting none. A melt compensates each charge and these cells don't, and the errors follow the defect's charge, by about 1 eV for each unit.", "definitions": "A level is the Fermi level at which two relaxed charges are equal in energy, whatever barrier lies between them. A vertical level keeps the atoms of its first charge, and has no attraction between electron and hole. Each method's edges are its own highest filled and lowest empty levels of the same cell with nothing added. They can be tail states, and they and the film's own traps can lie on the miscoordinated atoms that a fast quench leaves. U is the level at which a charge gains an electron less that at which it loses one. It is given only at sites where every carrier is on or beside the defect, and the spin on the Li changes in both steps with no bond between anions made or broken, so its mean needn't be the difference of the mean levels. A carrier counts as spread if under about half of it lies in a sphere of 15 atoms' volume. So small a cell can't hold a shallow, hydrogen-like state. A state with no unpaired electron is spin-restricted. Each method has its own state of each charge, which is the lowest that it found, except that one with a spread carrier has to be 0.7 eV lower to count, and one with a carrier trapped elsewhere 0.5 eV. Charges that weren't tried can be lower, as the film itself can trap further carriers. A bond is any contact within 0.45 Å of the covalent radii's sum that no third atom bridges at over 80°. Formation energies have the Fermi level at the method's own valence edge, and exchange atoms with bcc Li. They leave out what the glass itself gained, where undoing the defect shows a gain. If the Li held all the change, its formal valence would be the charge. An atom's spin or share is that in its Voronoi cell.", "charges_tried": ["+1", "0"], "site": "4 of 6", "place_angstrom": [0.45, 5.02, 1.46], "the_host_cells_atoms_by_number_of_bonds_in_r2scan": {"Al": {"4": 11, "5": 14, "6": 3}, "Hf": {"5": 1, "6": 5, "7": 7, "8": 1}, "O": {"3": 56, "4": 14}}, "structure_before_relaxing_made_from_the_r2scan_host": {"lattice_angstrom": [[10.934, -0.14, -0.253], [-0.141, 10.723, 0.307], [-0.256, 0.307, 10.741]], "positions_angstrom": {"Al1": [0.9, 2.64, 5.91], "Al2": [6.84, 1.38, 4.79], "Al3": [3.0, 7.56, 7.32], "Al4": [10.13, 5.94, 3.9], "Al5": [8.46, 6.09, 8.1], "Al6": [3.9, 10.09, 0.85], "Al7": [1.89, 6.0, 2.63], "Al8": [7.35, 5.9, 5.12], "Al9": [3.39, 3.3, 1.44], "Al10": [8.33, 7.01, 1.86], "Al11": [2.04, 9.38, 3.43], "Al12": [5.08, 3.22, 9.23], "Al13": [4.95, 5.26, 10.71], "Al14": [5.94, 6.22, 2.27], "Al15": [8.97, 0.22, 1.01], "Al16": [9.82, 8.04, 5.86], "Al17": [10.55, 1.04, 7.69], "Al18": [1.89, 9.73, 9.58], "Al19": [10.2, 8.96, 8.16], "Al20": [4.28, 7.53, 0.59], "Al21": [4.8, 0.83, 2.6], "Al22": [3.01, 4.69, 5.43], "Al23": [5.06, 3.91, 3.64], "Al24": [5.84, 6.25, 7.98], "Al25": [6.7, 0.94, -0.03], "Al26": [0.56, 5.75, 6.93], "Al27": [4.24, 2.04, 6.36], "Al28": [8.37, 3.32, 3.87], "Hf29": [4.0, 7.22, 4.4], "Hf30": [5.2, 9.39, 6.72], "Hf31": [0.33, 3.38, 2.32], "Hf32": [2.12, 2.41, 9.11], "Hf33": [7.44, 0.82, 7.65], "Hf34": [1.56, 6.05, 10.22], "Hf35": [10.25, 0.5, 3.95], "Hf36": [8.27, 3.82, 0.59], "Hf37": [10.69, 8.16, 0.79], "Hf38": [6.69, 8.68, 10.14], "Hf39": [0.94, 0.61, 0.81], "Hf40": [10.09, 3.58, 8.93], "Hf41": [7.44, 9.19, 4.22], "Hf42": [1.86, 10.45, 6.56], "O43": [3.47, 10.21, 2.67], "O44": [1.66, 6.58, 8.1], "O45": [9.22, 10.41, 8.23], "O46": [0.13, 1.85, 9.86], "O47": [1.21, 11.11, 8.51], "O48": [4.93, 4.64, 1.82], "O49": [6.63, 3.05, 3.89], "O50": [6.11, 0.31, 3.58], "O51": [8.25, 7.4, 5.01], "O52": [1.39, 4.44, 6.02], "O53": [7.1, 5.65, 6.84], "O54": [1.16, 10.37, 4.58], "O55": [1.91, 2.19, 1.54], "O56": [6.97, 10.4, 6.09], "O57": [7.01, 7.81, 2.64], "O58": [2.44, 1.8, 5.98], "O59": [3.19, 5.27, 3.77], "O60": [5.22, 0.73, 0.87], "O61": [6.11, 3.84, 10.69], "O62": [9.22, 3.45, 2.39], "O63": [10.06, 10.07, 0.39], "O64": [6.19, 1.78, 9.06], "O65": [8.75, 7.68, 0.3], "O66": [9.27, 7.61, 7.56], "O67": [0.29, 8.8, 9.83], "O68": [1.02, 6.71, 1.07], "O69": [3.43, 6.35, 10.47], "O70": [-0.01, 1.0, 6.14], "O71": [8.74, 4.92, 4.53], "O72": [2.76, 9.15, 8.17], "O73": [6.19, 1.91, 6.39], "O74": [0.29, 9.06, 6.97], "O75": [4.41, 7.23, 2.35], "O76": [7.53, 10.19, 0.2], "O77": [0.53, 2.8, 7.7], "O78": [6.3, 9.81, 8.47], "O79": [2.5, 0.6, 10.35], "O80": [4.18, 0.24, 6.24], "O81": [8.42, 4.79, 9.39], "O82": [3.49, 6.19, 6.14], "O83": [5.21, 9.02, 0.2], "O84": [3.61, 3.36, 10.44], "O85": [7.11, 7.07, 8.9], "O86": [5.04, 4.98, 8.83], "O87": [10.49, 1.15, 1.88], "O88": [10.36, 3.62, 0.23], "O89": [-0.1, 6.77, 5.61], "O90": [3.15, 8.67, 5.77], "O91": [0.32, 2.59, 4.22], "O92": [8.98, 2.14, 7.96], "O93": [8.61, 1.71, 4.59], "O94": [10.08, 5.15, 7.61], "O95": [7.62, 5.42, 1.79], "O96": [0.99, 9.52, 2.05], "O97": [8.11, 1.76, 0.65], "O98": [5.64, 8.34, 5.02], "O99": [4.2, 2.47, 2.83], "O100": [4.32, 3.54, 5.32], "O101": [2.15, 4.62, 1.44], "O102": [9.31, 9.54, 5.07], "O103": [4.77, 7.62, 7.74], "O104": [9.88, 7.18, 2.62], "O105": [5.92, 6.62, 0.36], "O106": [5.86, 5.68, 4.08], "O107": [2.15, 7.62, 3.52], "O108": [1.23, 4.25, 9.55], "O109": [3.85, 2.57, 8.04], "O110": [8.52, 10.3, 2.91], "O111": [0.46, 5.19, 3.32], "O112": [2.63, 8.92, 11.02], "Li113": [0.45, 5.02, 1.46]}}, "gap_in_hse06_ev": 5.54, "gap_in_r2scan_ev": 4.41, "levels": [{"charges": "+1/0", "above_valence_edge_in_hse06_ev": 4.58, "below_conduction_edge_in_hse06_ev": 0.95, "above_valence_edge_in_r2scan_ev": 3.71, "notes_on_hse06": ["Here a carrier lies mainly on the film's atoms beyond the defect's first neighbours at charge 0, in a trap that the film has anyway or that the defect made."]}], "states_in_hse06": [{"charge": "+1", "unpaired_electrons": 0, "lowest_of_the_charges_tried_at_fermi_levels": "below 4.58 eV", "formation_energy_in_r2scan_ev": -2.94, "correction_included_in_hse06_ev": 0.18, "bonds_of_the_added_Li": "O at 1.83, O at 1.93, O at 1.97, O at 2.02 Å", "unpaired_electrons_tried_in_either_method": [0], "starts": {"HSE06": 2, "r²SCAN": 7}, "largest_force_ev_per_angstrom": 0.03, "relaxed_positions_of_atoms_that_moved_over_0.15_angstrom": {"O88": [10.39, 3.87, 0.29], "Li113": [-0.49, 5.67, 1.6]}}, {"charge": "0", "unpaired_electrons": 1, "carriers": "some trapped elsewhere in the film", "lowest_of_the_charges_tried_at_fermi_levels": "above 4.58 eV", "formation_energy_in_r2scan_ev": 0.78, "bonds_of_the_added_Li": "O at 1.91, O at 1.96, O at 1.99, O at 2.01 Å", "atoms_with_most_spin": [{"atom": "Hf34", "spin": 0.29, "from_the_added_atom_angstrom": 3.0, "bonds": "O at 1.95, O at 1.95, O at 2.08, O at 2.23, O at 2.34 Å"}, {"atom": "Hf37", "spin": 0.14, "from_the_added_atom_angstrom": 2.7, "bonds": "O at 2.04, O at 2.04, O at 2.05, O at 2.06, O at 2.09, O at 2.35 Å"}], "unpaired_electrons_tried_in_either_method": [1], "starts": {"HSE06": 2, "r²SCAN": 16}, "largest_force_ev_per_angstrom": 0.035, "relaxed_positions_of_atoms_that_moved_over_0.15_angstrom": {"Hf37": [10.68, 8.15, 0.63], "O67": [0.31, 8.99, 9.79], "O68": [1.13, 6.76, 1.21], "O88": [10.4, 3.84, 0.28], "O104": [9.86, 7.01, 2.5], "Li113": [-0.4, 5.68, 1.57]}}]}